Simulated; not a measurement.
{"formula": "C30H22Fe2N4O4", "space_group": "P-1", "property": "spin–orbit splittings at the band edges", "method": {"name": "r²SCAN with spin–orbit coupling", "program": "dft", "known_error": "In our tests on 11 semiconductors with no atom heavier than tellurium, r²SCAN's split-off energies were typically 5% under the measured ones (in Carrier and Wei, arXiv:cond-mat/0403409), while its gaps are usually too narrow, and its spin splittings have had only one test against measurement (Sakano et al., arXiv:1205.3005)."}, "notes": ["The bands, and so the gap, were made self-consistent with spin–orbit coupling, with no atom moved.", "The crystal has an inversion, which with time reversal keeps every level twofold, so no band's spins are split.", "Coordinates of k are in the reciprocal axes of the conventional cell.", "The remaining notes are on the crystal's structure and ground state.", "In a crystal of molecules, the gap in r²SCAN+rVV10 was typically 35 to 45% narrower than by G₀W₀ in our tests."], "structure": {"cell": {"a": 7.731, "b": 9.117, "c": 10.146, "alpha": 112.35, "beta": 91.75, "gamma": 112.69}, "sites": [["N", "2i", 0.0163, 0.4637, 0.2244], ["N", "2i", 0.2104, 0.4905, 0.5205], ["H", "2i", 0.0473, 0.0834, 0.8411], ["H", "2i", 0.0642, 0.1251, 0.4397], ["H", "2i", 0.1681, 0.8288, 0.3039], ["H", "2i", 0.2256, 0.0761, 0.0399], ["H", "2i", 0.2921, 0.039, 0.5757], ["H", "2i", 0.3272, 0.6534, 0.9831], ["H", "2i", 0.3159, 0.005, 0.7991], ["H", "2i", 0.3558, 0.3812, 0.0169], ["H", "2i", 0.4092, 0.0717, 0.2411], ["H", "2i", 0.4059, 0.6624, 0.2452], ["H", "2i", 0.4441, 0.3902, 0.2712], ["Fe", "2i", 0.231, 0.337, 0.7367], ["C", "2i", 0.0313, 0.3314, 0.2024], ["C", "2i", 0.0374, 0.7407, 0.2225], ["C", "2i", 0.0539, 0.4457, 0.8261], ["C", "2i", 0.0773, 0.2145, 0.8538], ["C", "2i", 0.1987, 0.2136, 0.5167], ["C", "2i", 0.227, 0.5162, 0.9299], ["C", "2i", 0.2402, 0.3723, 0.9471], ["C", "2i", 0.2362, 0.6352, 0.537], ["C", "2i", 0.2867, 0.4002, 0.567], ["C", "2i", 0.3189, 0.1695, 0.589], ["C", "2i", 0.346, 0.0433, 0.0225], ["C", "2i", 0.3968, 0.003, 0.887], ["C", "2i", 0.4493, 0.0405, 0.1356], ["C", "2i", 0.4599, 0.4719, 0.6715], ["C", "2i", 0.4791, 0.328, 0.6841], ["O", "2i", 0.0607, 0.212, 0.1969], ["O", "2i", 0.2432, 0.7676, 0.5406]], "relaxed_in": "r²SCAN+rVV10", "starting_structure": "a measured one from the Crystallography Open Database"}, "values": {"r²SCAN_gap_without_the_coupling_eV": 3.14, "r²SCAN_gap_with_the_coupling_eV": 3.12, "valence_top_at": "near k = (0.33, −0.17, 0.33)", "conduction_bottom_at": "near k = (0.29, −0.71, 0.21)", "valence_spin_splitting_meV": 0, "valence_spin_splitting_coefficient_α_eV_Å": 0, "conduction_spin_splitting_meV": 0, "conduction_spin_splitting_coefficient_α_eV_Å": 0}, "ground_state": {"method": "r²SCAN+rVV10", "program": "dft", "energy_above_hull_meV_per_atom": 278, "magnetic_order": "none"}, "notes_on_the_results": {"notes": ["Without the coupling, the valence edge at the zone-boundary point k = (0.5, −0.5, 0.5) has three levels within 73 meV. With it, the second pair of levels there lies 23 meV lower than the first, and the third 120 meV lower. The closest fit to one threefold level has a split-off energy of 94 meV. That doesn't count as a value, since without the coupling another level lies only 9.8 meV beyond them, and may be among those pairs.", "Without the coupling, the conduction edge isn't a threefold level that lies clear of the other bands, so it gets no split-off energy."]}, "run_times": {"this_property": ["r²SCAN single point, 2 runs (62 atoms): 25 s (3×3×3 k-mesh) and 55 s (80 k-points) on 16 vCPUs (Intel Xeon).", "r²SCAN single point with band energies, 2 runs (62 atoms, 3×3×3 k-mesh): 36 s (bands at 63 k-points) and 41 s (bands at 94 k-points) on 16 vCPUs (Intel Xeon).", "r²SCAN+SOC single point with band energies (62 atoms, 3×3×3 k-mesh, with a search for the band edges over many further k-points): 63 s on 16 vCPUs (Intel Xeon).", "Together these used 59 vCPU-minutes."]}}